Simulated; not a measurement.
{"formula": "Pd2RhSb", "space_group": "P4/mmm", "property": "relaxed structure and formation energy", "method": {"name": "r²SCAN", "program": "dft", "known_error": "On compounds other than oxides and halides in our tests, it missed measured formation enthalpies by 0.06 eV per atom and volumes by 1.6% on average. Its competing phases and elements may have used any of our builds. Put on one zero, their energies agreed within 0.13 meV per atom in nine of ten, but about one magnetic run in fifty ended in another state."}, "notes": ["A learned potential took the relaxation's first steps, and DFT finished it. No distortion of lower symmetry was looked for, except any that an order of spins or orbitals brings, so the crystal may be unstable against one.", "The values with spin–orbit coupling rest on a further run, with no atom moved. All the others leave it out.", "The hull is built from a list of measured and predicted phases of these elements, in the same method. Most of those were relaxed by a learned potential and then loosely by DFT, which in a few left the potential's cell as it was.", "In our tests the cohesive energies of 22 transition metals missed by 0.4 eV per atom on average, and a compound carries its elements' errors in proportion.", "The states at the Fermi level are averaged over about 0.1 eV.", "The formation energy is relative to fcc Pd (ferromagnetic in r²SCAN, unlike the real metal; the moments lower that metal by about 10 meV per Pd atom), fcc Rh and rhombohedral Sb.", "Our list of phases has no other structure of this formula, so none was compared."], "structure": {"cell": {"a": 3.925, "c": 4.105}, "sites": [["Pd", "2e", 0, 0.5, 0.5], ["Rh", "1a", 0, 0, 0], ["Sb", "1c", 0.5, 0.5, 0]], "relaxed_in": "r²SCAN", "before_relaxation": {"source": "a calculated one from the Alexandria database", "space_group": "P4/mmm", "cell": {"a": 3.958, "c": 4.14}, "sites": [["Pd", "2e", 0, 0.5, 0.5], ["Rh", "1a", 0, 0, 0], ["Sb", "1c", 0.5, 0.5, 0]]}}, "values": {"formation_energy_eV_per_atom": -0.312, "energy_above_hull_meV_per_atom": 75, "cohesive_energy_eV_per_atom": 4.36, "band_gap_eV": 0.0, "states_at_fermi_level_per_eV_per_atom": 0.31, "unenhanced_sommerfeld_coefficient_mJ_per_K2_per_mol_of_atoms": 0.74, "density_g_per_cm3": 11.49, "volume_Å3_per_atom": 15.81, "magnetic_order": "none", "formation_energy_with_spin_orbit_eV_per_atom": -0.306, "band_gap_with_spin_orbit_eV": 0.0, "states_at_fermi_level_with_spin_orbit_per_eV_per_atom": 0.31, "dimensions_of_bonding": 3, "is_polar": false, "nearest_neighbours_Å": {"Pd–Pd": 2.78, "Rh–Sb": 2.78}, "neighbours": {"Pd": "4 Pd at 2.78 Å, 4 Rh at 2.84 Å and 4 Sb at 2.84 Å [cuboctahedron]", "Rh": "4 Sb at 2.78 Å and 8 Pd at 2.84 Å [cuboctahedron]", "Sb": "4 Rh at 2.78 Å and 8 Pd at 2.84 Å [cuboctahedron]"}, "shortest_distances_of_other_pairs_Å": {"Rh–Rh": 3.93, "Sb–Sb": 3.93}, "lowest_mixture_of_other_formulas": [{"formula": "Pd20Sb7", "space_group": "R-3", "share_of_atoms": 0.519, "formation_energy_eV_per_atom": -0.439, "structure_is_from": "the Materials Project"}, {"formula": "RhPdSb", "space_group": "P4/nmm", "share_of_atoms": 0.346, "formation_energy_eV_per_atom": -0.461, "structure_is_from": "OQMD"}, {"formula": "Rh", "share_of_atoms": 0.135}], "energy_above_that_mixture_meV_per_atom": 75}, "notes_on_the_results": {"notes": ["No lower state came from starting with parallel or opposed spins."]}, "run_times": {"relaxation_and_ground_state": ["The learned potential PET-MAD, first guess at the structure, which DFT may not use (4 atoms): 12 s on 4 vCPUs (AMD EPYC).", "r²SCAN single point, 11 runs: from 5 s (4 atoms, 128 k-points, spin-polarised) to 18 s (8 atoms, 250 k-points, spin-polarised, light settings) on 4 vCPUs (AMD EPYC), summing to 2.0 min.", "r²SCAN relaxation (4 atoms, 588 k-points, 5 steps): 12 s on 4 vCPUs (AMD EPYC).", "r²SCAN relaxation (4 atoms, 3,168 k-points, 4 steps): 12 s on 16 vCPUs (AMD EPYC).", "r²SCAN single point with band energies (4 atoms, 686 k-points, bands at 292 k-points): 14 s on 4 vCPUs (AMD EPYC).", "r²SCAN single point with density of states (4 atoms, 2,662 k-points): 18 s on 4 vCPUs (AMD EPYC).", "r²SCAN+SOC single point with density of states (4 atoms, 2,662 k-points): 20 s on 16 vCPUs (AMD EPYC).", "Together these used 20 vCPU-minutes."]}}